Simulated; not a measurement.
{"formula": "K2FeF5", "space_group": "C2/m", "property": "lattice thermal conductivity", "of": {"temperature_K": 600}, "method": {"name": "the phonons' Boltzmann equation with three-phonon, four-phonon and isotope scattering but none by spins, and wave-like tunnelling between branches, on forces from r²SCAN+U", "program": "The DFT code, phono3py 4.13 and FourPhonon 1.3, with our own scripts for the force constants", "known_error": "In our tests near 300 K, some in PBEsol, crystals that were too anharmonic for this method or had imaginary modes came out at 0.3 to 4 times the measured value."}, "notes": ["The forces are those of the antiferromagnetic state that was calculated, at 0 K. Heat that the spins carry is left out, and so is their scattering of phonons. That scattering would lower the lattice's part, above all where the spins are disordered. In our test at 300 K, MnF₂, MnO and MnTe, and NiO and Fe₂O₃ with a U, came out at 0.7 to 1.4 times their measured conductivities, but Cr₂O₃ at 3.4 times.", "An element's sites are numbered in the order in which the structure lists them.", "Wavevectors q are in the reciprocal axes of the conventional cell.", "The remaining notes are on the crystal's structure and ground state.", "In our tests on five chlorides and bromides, the gap in r²SCAN with a U was up to 1.5 eV too narrow. We have tested no fluoride, whose gap may be several eV too narrow.", "r²SCAN+U can choose the wrong magnetic order, or give one to a crystal that really has none."], "caution": "Some of these results are doubtful; see the notes after them.", "structure": {"cell": {"a": 13.051, "b": 5.716, "c": 7.259, "beta": 118.4}, "sites": [["K", "4i", 0.0276, 0, 0.7542], ["K", "4i", 0.3329, 0, 0.7282], ["Fe", "4i", 0.313, 0, 0.2224], ["F", "4e", 0.25, 0.25, 0], ["F", "4i", 0.1576, 0, 0.1937], ["F", "4i", 0.4438, 0, 0.1708], ["F", "8j", 0.1357, 0.2579, 0.5748]], "relaxed_in": "r²SCAN+U (U = 2.5 eV on Fe)", "starting_structure": "a measured one from the Crystallography Open Database"}, "values": {"conductivity_W_per_m_K": null}, "ground_state": {"method": "r²SCAN+U", "program": "dft", "energy_above_hull_meV_per_atom": 0, "magnetic_order": "antiferromagnetic"}, "notes_on_the_results": {"notes": ["The conductivity isn't settled, since in displacements as large as thermal motion's at 600 K the cubic forces are 32.1% of the harmonic ones, and we trust force constants of the lattice at rest only up to 30%. The fitted force constants give no imaginary phonon.", "Its phonons' widths are on average 20.3% of their frequencies, counting none as over 100%, where we trust this perturbation theory only up to 8%. Without four-phonon scattering, whose calculated rates are unsure once they are so high, the mean width would be 10.1%. The solution itself came to 0.72 W/(m K), as a mean over directions. That and the figures below may be far off, and count as no values. In our tests, crystals that were too anharmonic mostly came out at 0.4 to 0.9 times their measured conductivities, but CuI at 4 times. The force constants were fitted to the forces in 86 randomly displaced supercells, with Born charges found by perturbation theory with PBEsol+U, on the crystal as relaxed in that, with a U of 3.5 eV on Fe.", "By direction, the solution came to 0.66 W/(m K) along a, 0.82 along b and 0.70 along c, and its principal values are 0.65, 0.70 and 0.82. The lowest lies 6° from the normal to b and c.", "The heat capacity is 2.69 MJ/(m³ K). In displacements as large as classical thermal motion's, the cubic forces are 32% of the harmonic ones. The strongest bonds set that figure, which says little of a loosely held atom. Over all the modes, most of which carry little heat, the phonons' widths are on average 20.3% of their frequencies, and would be 10.1% without four-phonon scattering. Four-phonon collisions make 32% of the scattering of those that carry the heat.", "Half of the heat is carried by phonons below 49 cm⁻¹, and nine tenths below 269, in a spectrum that reaches 566 and whose widest gap runs from 310 to 375. Half is carried by free paths of over 2.2 nm, in modes that hold 0.70% of the heat capacity. Half is carried by phonons that are faster than 2.4 km/s, and half by those that live longer than 0.90 ps. These medians follow whichever modes still carry the heat, so more scattering can raise them.", "By frequency, in steps of 50 cm⁻¹ from zero, the shares of the heat are 51, 25, 6, 3, 3, 4, 0, 0, 1 and 3%, with 4% above 500. By branch, counted from the lowest at each wavevector, the first 6 carry 22, 28, 20, 2, 1 and 2%, and the other 42 together 26%.", "These are the 8 modes with the largest shares of the heat on this mesh of 378 wavevectors, each with its number of equivalent wavevectors, its frequency, speed and lifetime, and their joint share: branch 3 at q = (0, 1/9, 0), ×2, 32 cm⁻¹, 4.8 km/s, 3.4 ps, 4.3%; branch 3 at q = (1/3, 1/9, −1/7), ×4, 52 cm⁻¹, 4.3 km/s, 1.2 ps, 2.7%; branch 1 at q = (0, 1/9, 0), ×2, 16 cm⁻¹, 2.5 km/s, 7.7 ps, 2.6%; branch 3 at q = (0, 1/9, 1/7), ×4, 44 cm⁻¹, 4.2 km/s, 1.2 ps, 2.4%; branch 3 at q = (0, 0, 1/7), ×2, 32 cm⁻¹, 4.2 km/s, 2.0 ps, 2.3%; branch 3 at q = (1/3, 0, −1/7), ×2, 44 cm⁻¹, 4.7 km/s, 1.3 ps, 2.2%; branch 2 at q = (0, 0, 1/7), ×2, 19 cm⁻¹, 2.6 km/s, 4.8 ps, 2.1%; branch 2 at q = (1/3, 1/9, −1/7), ×4, 30 cm⁻¹, 2.7 km/s, 2.4 ps, 2.0%. The modes nearest Γ also stand for the longer waves that the mesh misses, so their shares, and those of the lowest frequencies, depend on the mesh. The four-phonon rates are sampled at random, so the lifetime and share of a mode that is scattered mostly that way can be far off.", "It would be 23% higher without four-phonon scattering, the same with one isotope of each element, and the same by relaxation times. Tunnelling between modes gives 66% of it, or 0.48 W/(m K), which is left out of the shares of the heat above. Our own correction for the longest sound waves, which phono3py's mesh samples poorly, gives 5% of the conductivity. In grains of 100 nm, whose walls scatter every phonon, it is 0.71 W/(m K), or 99% as much. That includes 0.48 W/(m K) of tunnelling, which was calculated again with the walls' scattering added to the modes' widths. Of the heat in those grains, tunnelling aside, half is carried below 51 cm⁻¹ and nine tenths below 278, and the lowest three branches carry 68%. With tunnelling, the conductivity within such a grain is 0.66 W/(m K) along a, 0.81 along b and 0.69 along c. Tunnelling isn't calculated again for the mean values without four-phonon scattering and with one isotope of each element, but is held at 0.48 W/(m K).", "By the fitted force constants, the lowest optical mode at Γ is 60 cm⁻¹, with 90% of its kinetic energy on F (61% on F1 and 26% on F4); and the lowest mode of the waves that double the cell, at q = (0, 0, 1/2), is 44 cm⁻¹, moving the atoms mostly along b, with 71% of its kinetic energy on F (45% on F1 and 14% on F3) and 21% on Fe. A mode can be low because its atoms are heavy, so these shares needn't show which atom is held most loosely.", "At 600 K its phonons are strongly damped. Heat then also shifts their frequencies, which is left out, and can change the value by a third or more.", "A separate calculation of its harmonic spectrum, by frozen waves, found no imaginary mode at its own wavevectors."]}, "run_times": {"this_property": ["Drawing of randomly displaced supercells: 2 s on 4 vCPUs (Intel Xeon).", "r²SCAN+U single point, 90 runs (spin-polarised): from 11 s (48 atoms, 6 k-points) to 35 s (80 atoms, 9 k-points) on 16 vCPUs (AMD EPYC), summing to 29 min.", "PBEsol+U single point (16 atoms, 48 k-points, spin-polarised): 20 s on 4 vCPUs (AMD EPYC).", "PBEsol+U single point (16 atoms, 180 k-points, spin-polarised): 16 s on 16 vCPUs (AMD EPYC).", "PBEsol+U relaxation (16 atoms, 48 k-points, spin-polarised, 5 steps): 16 s on 16 vCPUs (AMD EPYC).", "PBEsol+U single point with band energies, 2 runs (16 atoms, 180 k-points, spin-polarised): 34 s (bands at 79 k-points) and 36 s (bands at 92 k-points) on 16 vCPUs (AMD EPYC).", "PBEsol+U DFPT permittivity and Born charges with their ground state (16 atoms, 48 k-points, further k-points of its own for the field's response, spin-polarised): 30 s on 16 vCPUs (AMD EPYC).", "phono3py and FourPhonon, phonon Boltzmann transport with three-phonon scattering and randomly sampled four-phonon processes, after a fit of force constants to given forces (16 atoms, 378 three-phonon q-points): 3.7 min on 16 vCPUs (AMD EPYC).", "Together these used 9.4 vCPU-hours."]}}